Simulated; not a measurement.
{"series": "Gases in amorphous La₂O₃", "what_changes": "the gas", "about": "These values are gathered from the members' own records, and the series may have further members that aren't given here. A pair of members is compared in the methods that have both. The methods disagree on it if two put it in opposite orders, each by more than any stated margin, and it's otherwise too close to tell if one is within that margin. Signs are counted likewise. A percentage is null where the mean size is within the margin. Agreement between methods doesn't show that they're right.", "quantities": [{"quantity": "the energy of solution at the lowest site, above the free gas, in eV", "methods_and_checks": ["Plane-wave PAW DFT in VASP 6.6.1, at Γ, as medians over up to five periodic amorphous cells of about 100 to 150 atoms, each with one whole, neutral molecule or atom of the gas. The cells were quenched by a learned potential, or built by bond switching with an assumed chemistry, and then relaxed by DFT. A learned potential proposed the sites and paths, with N₂ standing in for O₂ and NO, and r²SCAN+rVV10 converged those that decide. The other methods are single points at its structures, and r²SCAN alone lacks long-range dispersion. There is no zero-point or thermal term. Only the whole gas is followed. One that reacts with a film may be held more tightly, or pass through in another form, which these values leave out. r²SCAN+rVV10's medians, with zero-point energy, were compared with measurements by marks that were set beforehand. For He, Ne, H₂, O₂, Ar and N₂ in plain, melt-quenched amorphous SiO₂ they're 0.07 eV from silica glass's heats of solution on average, and five bind too strongly. That passes the mark of 0.1 eV, but is 64% of their mean size, so it shows little more than that they're small. SiO₂ of ordinary density that was built by bond switching does the same. No other member was checked."], "members": [{"member": "He", "note": "In 5 of 5 cells, r²SCAN+rVV10 gives 0.17, 0.21, 0.09, 0.12 and 0.04. Doubts: the film settled round the gas; a relaxation is unfinished.", "r²SCAN+rVV10": 0.12, "rev-vdW-DF2": 0.15, "PBE0-D3(BJ)": 0.11, "r²SCAN": 0.17}, {"member": "H₂O", "note": "In 4 of 5 cells, r²SCAN+rVV10 gives -1.00, -1.50, -0.95 and -1.28. Doubts: the gas often reacted with the film in DFT; a relaxation is unfinished; a relaxation failed.", "r²SCAN+rVV10": -1.14, "rev-vdW-DF2": -0.97, "PBE0-D3(BJ)": -1.1, "r²SCAN": -0.88}, {"member": "N₂", "note": "In 5 of 5 cells, r²SCAN+rVV10 gives 0.43, 0.27, 0.25, 0.31 and 0.03. Doubts: a relaxation failed.", "r²SCAN+rVV10": 0.27, "rev-vdW-DF2": 0.38, "PBE0-D3(BJ)": 0.45, "r²SCAN": 0.62}], "agreement": {"margin": 0.05, "all methods but r²SCAN": {"on_each_member's_sign": {"agree": 3, "disagree": 0}, "on_each_pair's_order": {"agree": 3, "disagree": 0}}, "all methods": {"on_each_member's_sign": {"agree": 3, "disagree": 0}, "on_each_pair's_order": {"agree": 3, "disagree": 0}}, "rev-vdW-DF2 against r²SCAN+rVV10": {"on_each_member's_sign": {"agree": 3, "disagree": 0}, "on_each_pair's_order": {"agree": 3, "disagree": 0}, "mean_difference": 0.103, "mean_absolute_difference_as_percent_of_the_mean_size": 20.3, "mean_absolute_difference_in_changes_between_members_as_percent_of_their_mean_size": 9.9}, "PBE0-D3(BJ) against r²SCAN+rVV10": {"on_each_member's_sign": {"agree": 3, "disagree": 0}, "on_each_pair's_order": {"agree": 3, "disagree": 0}, "mean_difference": 0.07, "mean_absolute_difference_as_percent_of_the_mean_size": 15.0, "mean_absolute_difference_in_changes_between_members_as_percent_of_their_mean_size": 13.5}, "r²SCAN against r²SCAN+rVV10": {"on_each_member's_sign": {"agree": 3, "disagree": 0}, "on_each_pair's_order": {"agree": 3, "disagree": 0}, "mean_difference": 0.22, "mean_absolute_difference_as_percent_of_the_mean_size": 43.1, "mean_absolute_difference_in_changes_between_members_as_percent_of_their_mean_size": 21.3}}}, {"quantity": "the barrier to permeation, which is the highest energy on the lowest endless path minus the free gas's, in eV", "methods_and_checks": ["Plane-wave PAW DFT in VASP 6.6.1, at Γ, as medians over up to five periodic amorphous cells of about 100 to 150 atoms, each with one whole, neutral molecule or atom of the gas. The cells were quenched by a learned potential, or built by bond switching with an assumed chemistry, and then relaxed by DFT. A learned potential proposed the sites and paths, with N₂ standing in for O₂ and NO, and r²SCAN+rVV10 converged those that decide. The other methods are single points at its structures, and r²SCAN alone lacks long-range dispersion. There is no zero-point or thermal term. Only the whole gas is followed. One that reacts with a film may be held more tightly, or pass through in another form, which these values leave out. r²SCAN+rVV10's medians, with zero-point energy, were compared with measurements by marks that were set beforehand. Plain, melt-quenched amorphous SiO₂ passes, against silica glass. For He, Ne, H₂, O₂, Ar and N₂ the barriers to diffusion are off by 0.11 eV (14%) on average, and the permeabilities, at 200 to 1,000 °C, by a factor of 5. With Kr too, the permeabilities' activation energies are off by 0.16 eV (19%). Ar's barriers are too high, and O₂'s and N₂'s too low. SiO₂ of ordinary density that was built by bond switching is too open: its permeabilities are about 30 times too high, and their activation energies just miss their mark of 25%. A looser set of four barriers to diffusion, whose real films may differ from these cells, is off by 44%, and misses its mark of 35%. He's in amorphous ZrSiO₄ is within 1%, and water's is too low by under 10% in SiO₂ and by about a quarter in porous SiCOH, but H₂'s in hydrogenated carbon is six times too high. Against membranes that probably have pores or defects, with no mark, the activation energies of He and H₂ in SiC:H are six to eight times too high, and in the most methylated SiCOH, He's is about 20% too high and CO₂'s a third of the measured one. So a deposited film may pass a gas far more easily than these cells do. No other member was checked."], "members": [{"member": "He", "note": "In 5 of 5 cells, r²SCAN+rVV10 gives 1.23, 1.03, 1.16, 1.07 and 1.07. Doubts: the film settled round the gas; a relaxation is unfinished.", "r²SCAN+rVV10": 1.07, "rev-vdW-DF2": 1.12, "PBE0-D3(BJ)": 1.05, "r²SCAN": 1.12}, {"member": "N₂", "note": "In 5 of 5 cells, r²SCAN+rVV10 gives 2.42, 2.21, 2.55, 2.28 and 2.32. Doubts: a lower path may have been missed; a cell's highest top wasn't reached; a relaxation failed; the gas is partly an ion; a cell's value may be too low; a relaxation is unfinished.", "r²SCAN+rVV10": 2.32, "rev-vdW-DF2": 2.31, "PBE0-D3(BJ)": 2.45, "r²SCAN": 2.62}], "agreement": {"margin": 0.05, "all methods but r²SCAN": {"on_each_member's_sign": {"agree": 2, "disagree": 0}, "on_each_pair's_order": {"agree": 1, "disagree": 0}}, "all methods": {"on_each_member's_sign": {"agree": 2, "disagree": 0}, "on_each_pair's_order": {"agree": 1, "disagree": 0}}, "rev-vdW-DF2 against r²SCAN+rVV10": {"on_each_member's_sign": {"agree": 2, "disagree": 0}, "on_each_pair's_order": {"agree": 1, "disagree": 0}, "mean_difference": 0.02, "mean_absolute_difference_as_percent_of_the_mean_size": 1.8, "mean_absolute_difference_in_changes_between_members_as_percent_of_their_mean_size": 4.8}, "PBE0-D3(BJ) against r²SCAN+rVV10": {"on_each_member's_sign": {"agree": 2, "disagree": 0}, "on_each_pair's_order": {"agree": 1, "disagree": 0}, "mean_difference": 0.055, "mean_absolute_difference_as_percent_of_the_mean_size": 4.4, "mean_absolute_difference_in_changes_between_members_as_percent_of_their_mean_size": 12.0}, "r²SCAN against r²SCAN+rVV10": {"on_each_member's_sign": {"agree": 2, "disagree": 0}, "on_each_pair's_order": {"agree": 1, "disagree": 0}, "mean_difference": 0.175, "mean_absolute_difference_as_percent_of_the_mean_size": 10.3, "mean_absolute_difference_in_changes_between_members_as_percent_of_their_mean_size": 20.0}}}, {"quantity": "the barrier to diffusion, which is the highest energy on the lowest endless path minus the lowest site's, in eV", "methods_and_checks": ["Plane-wave PAW DFT in VASP 6.6.1, at Γ, as medians over up to five periodic amorphous cells of about 100 to 150 atoms, each with one whole, neutral molecule or atom of the gas. The cells were quenched by a learned potential, or built by bond switching with an assumed chemistry, and then relaxed by DFT. A learned potential proposed the sites and paths, with N₂ standing in for O₂ and NO, and r²SCAN+rVV10 converged those that decide. The other methods are single points at its structures, and r²SCAN alone lacks long-range dispersion. There is no zero-point or thermal term. Only the whole gas is followed. One that reacts with a film may be held more tightly, or pass through in another form, which these values leave out. r²SCAN+rVV10's medians, with zero-point energy, were compared with measurements by marks that were set beforehand. Plain, melt-quenched amorphous SiO₂ passes, against silica glass. For He, Ne, H₂, O₂, Ar and N₂ the barriers to diffusion are off by 0.11 eV (14%) on average, and the permeabilities, at 200 to 1,000 °C, by a factor of 5. With Kr too, the permeabilities' activation energies are off by 0.16 eV (19%). Ar's barriers are too high, and O₂'s and N₂'s too low. SiO₂ of ordinary density that was built by bond switching is too open: its permeabilities are about 30 times too high, and their activation energies just miss their mark of 25%. A looser set of four barriers to diffusion, whose real films may differ from these cells, is off by 44%, and misses its mark of 35%. He's in amorphous ZrSiO₄ is within 1%, and water's is too low by under 10% in SiO₂ and by about a quarter in porous SiCOH, but H₂'s in hydrogenated carbon is six times too high. Against membranes that probably have pores or defects, with no mark, the activation energies of He and H₂ in SiC:H are six to eight times too high, and in the most methylated SiCOH, He's is about 20% too high and CO₂'s a third of the measured one. So a deposited film may pass a gas far more easily than these cells do. No other member was checked."], "members": [{"member": "He", "note": "In 5 of 5 cells, r²SCAN+rVV10 gives 1.06, 0.82, 1.07, 0.95 and 1.03. Doubts: the film settled round the gas; a relaxation is unfinished.", "r²SCAN+rVV10": 1.03, "rev-vdW-DF2": 1.04, "PBE0-D3(BJ)": 1.03, "r²SCAN": 1.03}, {"member": "N₂", "note": "In 5 of 5 cells, r²SCAN+rVV10 gives 1.98, 1.94, 2.30, 1.97 and 2.29. Doubts: a lower path may have been missed; a cell's highest top wasn't reached; a relaxation failed; the gas is partly an ion; a cell's value may be too low; a relaxation is unfinished.", "r²SCAN+rVV10": 1.98, "rev-vdW-DF2": 1.96, "PBE0-D3(BJ)": 2.0, "r²SCAN": 2.02}], "agreement": {"margin": 0.05, "all methods but r²SCAN": {"on_each_member's_sign": {"agree": 2, "disagree": 0}, "on_each_pair's_order": {"agree": 1, "disagree": 0}}, "all methods": {"on_each_member's_sign": {"agree": 2, "disagree": 0}, "on_each_pair's_order": {"agree": 1, "disagree": 0}}, "rev-vdW-DF2 against r²SCAN+rVV10": {"on_each_member's_sign": {"agree": 2, "disagree": 0}, "on_each_pair's_order": {"agree": 1, "disagree": 0}, "mean_difference": -0.005, "mean_absolute_difference_as_percent_of_the_mean_size": 1.0, "mean_absolute_difference_in_changes_between_members_as_percent_of_their_mean_size": 3.2}, "PBE0-D3(BJ) against r²SCAN+rVV10": {"on_each_member's_sign": {"agree": 2, "disagree": 0}, "on_each_pair's_order": {"agree": 1, "disagree": 0}, "mean_difference": 0.01, "mean_absolute_difference_as_percent_of_the_mean_size": 0.7, "mean_absolute_difference_in_changes_between_members_as_percent_of_their_mean_size": 2.1}, "r²SCAN against r²SCAN+rVV10": {"on_each_member's_sign": {"agree": 2, "disagree": 0}, "on_each_pair's_order": {"agree": 1, "disagree": 0}, "mean_difference": 0.02, "mean_absolute_difference_as_percent_of_the_mean_size": 1.3, "mean_absolute_difference_in_changes_between_members_as_percent_of_their_mean_size": 4.2}}}]}